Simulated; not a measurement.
{"material": "amorphous Hf₀.₈Be₀.₂O₁.₈ on Si", "family": "amorphous insulators on silicon, germanium and other cubic channels", "design": {"channel": "Si", "host": "Hf", "guest": "Be", "share": 0.2, "nitrogen": 0}, "what": "one periodic stack of amorphous Hf₀.₈Be₀.₂O₁.₈ and Si(001), with two interfaces", "formula": "Be8Hf32O88Si88", "method": "A stack is periodic, with two abrupt interfaces on Si(001), and has no native oxide, interlayer, hydrogen or fixed charge. The insulator has just enough extra anions to take the electrons of the faces' cut bonds. The insulator was melted and quenched between the faces by the learned potential PET-MAD, with every mass set to 25 u, under restraints that keep the channel whole, its back bonds free of anions, the anions apart and the film unpolarised. Then r²SCAN relaxed it for up to about eight steps at one k-point, with the channel's inner planes held, and lined up the two sides by the potentials at their atoms. The insulator's edges are medians over 6 cells of the glass alone, which PET-MAD quenched and r²SCAN relaxed. They are from PBE0 with 1/ε∞ of exact exchange, in one snapshot of PET-MAD's zero-point and 300 K vibrations. The channel's edges are HSE06's at r²SCAN's lattice, with the valence edge raised as spin–orbit coupling raises r²SCAN's. The code is our DFT code, but for the channel's lattice and spin–orbit shift and the glass's ε∞, which are VASP's.", "check_against_measurements": {"summary": "This method failed its check, against internal photoemission from one group on 12 channels and photoemission from seven groups on silicon. Between channels, a change in the insulator's conduction edge over the channel's valence edge was 0.68 eV off (root mean square), where 0.5 was allowed and predicting no change gives 0.70. A change of insulator was 0.69 eV off for electrons, against 0.64, and 0.87 for holes, against 0.92. Without silica, both were about twice as far off as predicting no change. Against internal photoemission, the conduction edges of insulators other than silica lay 0.5 eV too low on silicon, on average, and 0.5 eV too high on germanium. Barriers for holes were 0.7 eV too high on average, and Al₂O₃'s and HfO₂'s on silicon 0.9 to 2.3 eV too high. Nine of the alloy channels weren't compared, SiGe among them. The channel's gap, which the barrier for electrons subtracts, is unchecked, as are the density, the permittivity and the bonds.", "properties": {}}, "caveats": ["The potential feels no long-range field, and it sets where the ions near the interface end up, and so the interface's dipole. Melting eight pairs again in r²SCAN moved their mean barriers by up to 0.7 eV, and the standard errors leave that out.", "A stack has a gap if r²SCAN gives it over 0.3 eV at its one k-point. The others are averaged in, and the mean is unsound if they are the majority.", "By our own rule, a cell is partly crystallised if its cations' strongest Bragg peak is over half a perfect crystal's. Glassy ones have 0.15 to 0.4 of it, and some lie between.", "The hybrid's gaps of these glasses can miss those of real films by about 2 eV either way. Silica's is 9.9 eV against a measured 8.9 (Afanas'ev and Stesmans, 2000)."], "against_photoemission": "This very pair wasn't compared. In the check's HfO₂ on Si, the insulator's conduction edge over the channel's valence edge is 0.65 eV below the median of 3 series of measurements (whose values span 0.1 eV), and the barrier for holes is 1.12 eV above the median of 6 series of measurements (whose values span 0.6 eV). In the check's Hf₀.₉Si₀.₁O₂ on Si, the insulator's conduction edge over the channel's valence edge is 0.25 eV below one group's measured value, and the barrier for holes is 0.63 eV above one group's measured value. This design may miss by another amount.", "this_stack": {"electron_barrier_ev": 1.421, "hole_barrier_ev": 3.724, "r2scan_gap_at_one_k_point_ev": 1.248}, "mean_of_all_stacks": {"electron_barrier_ev": 1.493, "hole_barrier_ev": 3.652, "percent_with_a_gap": 100.0}, "partly_crystallised": false, "strongest_bragg_peak_of_the_cations": 0.246, "mean_atom_of_the_channel_faces": {"bonds_to_insulator_anions": 2.0, "bonds_to_insulator_cations": 0.0, "bonds_along_the_face": 0.0, "share_with_under_four_bonds": 0.0}, "largest_force_left_ev_angstrom": 0.051, "quench_ps": 13.8, "structure_from_learned_potential": {"lattice_angstrom": [[10.88, 0.0, 0.0], [0.0, 10.88, 0.0], [0.0, 0.0, 29.609]], "sites_fractional": [["Si", 0.0215, 0.0239, 0.4586], ["Si", 0.2256, 0.2305, 0.4609], ["Si", 0.016, 0.5134, 0.4595], ["Si", 0.2288, 0.7186, 0.4626], ["Si", 0.5153, 0.027, 0.4573], ["Si", 0.7172, 0.2385, 0.4602], ["Si", 0.5183, 0.509, 0.4652], ["Si", 0.7262, 0.7175, 0.462], ["Si", 0.1227, 0.3725, 0.4139], ["Si", 0.3704, 0.1287, 0.4128], ["Si", 0.1284, 0.8728, 0.4163], ["Si", 0.3747, 0.6171, 0.4176], ["Si", 0.617, 0.3756, 0.4125], ["Si", 0.8722, 0.1314, 0.4167], ["Si", 0.6236, 0.8713, 0.4176], ["Si", 0.8718, 0.6209, 0.4143], ["Si", 0.9964, 0.2504, 0.368], ["Si", 0.2498, 0.9968, 0.3681], ["Si", 0.9986, 0.7507, 0.3692], ["Si", 0.2511, 0.4972, 0.3687], ["Si", 0.4956, 0.2506, 0.3666], ["Si", 0.7498, 0.9985, 0.3703], ["Si", 0.4973, 0.7482, 0.3702], ["Si", 0.7489, 0.4974, 0.3676], ["Si", 0.125, 0.125, 0.3215], ["Si", 0.375, 0.375, 0.3215], ["Si", 0.125, 0.625, 0.3215], ["Si", 0.375, 0.875, 0.3215], ["Si", 0.625, 0.125, 0.3215], ["Si", 0.875, 0.375, 0.3215], ["Si", 0.625, 0.625, 0.3215], ["Si", 0.875, 0.875, 0.3215], ["Si", 0.0, 0.0, 0.2756], ["Si", 0.25, 0.25, 0.2756], ["Si", 0.0, 0.5, 0.2756], ["Si", 0.25, 0.75, 0.2756], ["Si", 0.5, 0.0, 0.2756], ["Si", 0.75, 0.25, 0.2756], ["Si", 0.5, 0.5, 0.2756], ["Si", 0.75, 0.75, 0.2756], ["Si", 0.125, 0.375, 0.2297], ["Si", 0.375, 0.125, 0.2297], ["Si", 0.125, 0.875, 0.2297], ["Si", 0.375, 0.625, 0.2297], ["Si", 0.625, 0.375, 0.2297], ["Si", 0.875, 0.125, 0.2297], ["Si", 0.625, 0.875, 0.2297], ["Si", 0.875, 0.625, 0.2297], ["Si", 0.0, 0.25, 0.1837], ["Si", 0.25, 0.0, 0.1837], ["Si", 0.0, 0.75, 0.1837], ["Si", 0.25, 0.5, 0.1837], ["Si", 0.5, 0.25, 0.1837], ["Si", 0.75, 0.0, 0.1837], ["Si", 0.5, 0.75, 0.1837], ["Si", 0.75, 0.5, 0.1837], ["Si", 0.125, 0.125, 0.1378], ["Si", 0.375, 0.375, 0.1378], ["Si", 0.125, 0.625, 0.1378], ["Si", 0.375, 0.875, 0.1378], ["Si", 0.625, 0.125, 0.1378], ["Si", 0.875, 0.375, 0.1378], ["Si", 0.625, 0.625, 0.1378], ["Si", 0.875, 0.875, 0.1378], ["Si", 0.9996, 0.9998, 0.0911], ["Si", 0.2499, 0.2506, 0.0922], ["Si", 0.9976, 0.5016, 0.0922], ["Si", 0.2494, 0.7524, 0.092], ["Si", 0.5066, 0.9934, 0.0918], ["Si", 0.75, 0.2501, 0.092], ["Si", 0.4988, 0.502, 0.0911], ["Si", 0.748, 0.7505, 0.0886], ["Si", 0.1266, 0.3788, 0.0475], ["Si", 0.38, 0.1231, 0.0503], ["Si", 0.1294, 0.8811, 0.045], ["Si", 0.3697, 0.624, 0.0457], ["Si", 0.6266, 0.3785, 0.0463], ["Si", 0.8715, 0.1213, 0.0454], ["Si", 0.6262, 0.8735, 0.0389], ["Si", 0.8728, 0.6221, 0.0434], ["Si", 0.9831, 0.269, 0.0056], ["Si", 0.2794, 0.9918, 0.0007], ["Si", 0.0221, 0.7324, 0.0032], ["Si", 0.2251, 0.5207, 0.9985], ["Si", 0.5159, 0.2333, 0.0053], ["Si", 0.7273, 0.0307, 0.9937], ["Si", 0.4685, 0.765, 0.9977], ["Si", 0.77, 0.4718, 0.9964], ["Hf", 0.8639, 0.3858, 0.5554], ["O", 0.1203, 0.6465, 0.6348], ["Hf", 0.9923, 0.8796, 0.9025], ["O", 0.8794, 0.2168, 0.5747], ["O", 0.1912, 0.0273, 0.6553], ["O", 0.7248, 0.3105, 0.8017], ["O", 0.1244, 0.0211, 0.7398], ["O", 0.1124, 0.4479, 0.8836], ["O", 0.21, 0.0755, 0.8179], ["O", 0.2474, 0.2331, 0.8862], ["O", 0.5918, 0.2156, 0.7392], ["O", 0.7884, 0.7546, 0.5095], ["Be", 0.0488, 0.0894, 0.8281], ["O", 0.2246, 0.6403, 0.8831], ["O", 0.1707, 0.6686, 0.7788], ["Hf", 0.2467, 0.2615, 0.7974], ["Hf", 0.5873, 0.0381, 0.7123], ["Be", 0.2089, 0.9857, 0.7783], ["O", 0.9398, 0.2504, 0.7423], ["Hf", 0.2492, 0.0377, 0.8884], ["O", 0.2601, 0.5105, 0.576], ["O", 0.9153, 0.4478, 0.6176], ["O", 0.8661, 0.7537, 0.7829], ["O", 0.0531, 0.0622, 0.8828], ["O", 0.3322, 0.438, 0.7877], ["Be", 0.7439, 0.9976, 0.8923], ["O", 0.2462, 0.8302, 0.7029], ["Hf", 0.4768, 0.6502, 0.6858], ["O", 0.2367, 0.8826, 0.5958], ["O", 0.2635, 0.0689, 0.9544], ["O", 0.3528, 0.3514, 0.6327], ["O", 0.4121, 0.6934, 0.7565], ["Hf", 0.5948, 0.1785, 0.8132], ["Hf", 0.4728, 0.0809, 0.5624], ["O", 0.4179, 0.2257, 0.8268], ["O", 0.8449, 0.6186, 0.6812], ["Hf", 0.7314, 0.5212, 0.6403], ["O", 0.7475, 0.9607, 0.5733], ["O", 0.7622, 0.0049, 0.7453], ["O", 0.8796, 0.5254, 0.8392], ["Hf", 0.6714, 0.3851, 0.7331], ["O", 0.0413, 0.2259, 0.9581], ["O", 0.6171, 0.1315, 0.9895], ["O", 0.7269, 0.4883, 0.9438], ["Hf", 0.7563, 0.6152, 0.7958], ["O", 0.9455, 0.0241, 0.8004], ["O", 0.8264, 0.8946, 0.8726], ["Hf", 0.6589, 0.8577, 0.6243], ["O", 0.0466, 0.7372, 0.5566], ["O", 0.8828, 0.3082, 0.873], ["O", 0.6972, 0.4507, 0.5762], ["Hf", 0.3456, 0.767, 0.9042], ["O", 0.7709, 0.0106, 0.9424], ["Be", 0.138, 0.9313, 0.6986], ["O", 0.7304, 0.3193, 0.5075], ["O", 0.4556, 0.2875, 0.9599], ["Hf", 0.2811, 0.1976, 0.6634], ["O", 0.581, 0.4888, 0.6822], ["Hf", 0.733, 0.4211, 0.8823], ["Hf", 0.9593, 0.3354, 0.6766], ["Hf", 0.79, 0.9061, 0.8053], ["O", 0.4772, 0.708, 0.9467], ["O", 0.5302, 0.8533, 0.688], ["O", 0.2795, 0.2894, 0.5074], ["O", 0.1248, 0.6308, 0.9861], ["Hf", 0.9424, 0.0572, 0.7307], ["O", 0.7702, 0.3563, 0.6765], ["Hf", 0.9038, 0.8457, 0.5483], ["O", 0.0843, 0.4446, 0.7915], ["O", 0.5248, 0.0155, 0.7777], ["O", 0.1195, 0.6169, 0.4713], ["O", 0.2919, 0.8775, 0.7852], ["Hf", 0.2056, 0.4763, 0.6419], ["O", 0.8273, 0.4765, 0.7558], ["Hf", 0.4194, 0.3088, 0.8962], ["O", 0.4444, 0.9996, 0.505], ["Hf", 0.4638, 0.5549, 0.8149], ["O", 0.0792, 0.4709, 0.6984], ["O", 0.3643, 0.8724, 0.9831], ["O", 0.3257, 0.1549, 0.5876], ["O", 0.0008, 0.9761, 0.5952], ["O", 0.5343, 0.2569, 0.5618], ["O", 0.3753, 0.7159, 0.6344], ["Be", 0.2738, 0.7676, 0.7527], ["O", 0.6217, 0.6147, 0.4752], ["Be", 0.2447, 0.5059, 0.9019], ["O", 0.4941, 0.4437, 0.5159], ["O", 0.6787, 0.0482, 0.8484], ["Be", 0.1358, 0.9758, 0.6094], ["O", 0.4994, 0.9355, 0.6022], ["O", 0.9655, 0.4551, 0.5065], ["O", 0.2543, 0.2526, 0.7311], ["Hf", 0.0809, 0.5985, 0.8397], ["O", 0.187, 0.8723, 0.9086], ["O", 0.3996, 0.9318, 0.8704], ["Hf", 0.217, 0.7071, 0.5737], ["O", 0.8387, 0.7813, 0.6135], ["O", 0.1239, 0.126, 0.4753], ["Be", 0.6147, 0.3681, 0.5397], ["Hf", 0.3648, 0.35, 0.5612], ["O", 0.5949, 0.5332, 0.766], ["O", 0.6391, 0.7853, 0.8021], ["Hf", 0.0572, 0.2747, 0.8951], ["Hf", 0.2049, 0.5162, 0.7462], ["O", 0.1257, 0.3002, 0.6436], ["O", 0.9339, 0.1459, 0.6685], ["O", 0.6217, 0.6774, 0.6363], ["O", 0.8786, 0.3698, 0.9911], ["O", 0.0106, 0.7494, 0.8598], ["Hf", 0.4642, 0.8576, 0.8068], ["O", 0.0622, 0.2371, 0.8231], ["O", 0.5996, 0.2912, 0.8774], ["O", 0.2743, 0.4687, 0.9511], ["O", 0.9581, 0.9616, 0.5016], ["O", 0.4332, 0.7097, 0.8481], ["Hf", 0.9653, 0.729, 0.6576], ["Hf", 0.856, 0.0754, 0.6121], ["O", 0.3863, 0.4707, 0.8734], ["O", 0.2844, 0.7439, 0.5126], ["O", 0.6214, 0.1269, 0.4741], ["O", 0.6365, 0.5478, 0.8484], ["O", 0.4242, 0.0752, 0.6782], ["Hf", 0.3531, 0.8982, 0.6515], ["Hf", 0.9163, 0.3525, 0.8006], ["O", 0.7074, 0.0164, 0.6575], ["O", 0.3185, 0.538, 0.6918], ["O", 0.9931, 0.8875, 0.6914], ["O", 0.9603, 0.802, 0.9605]]}, "structure_after_r2scan": {"lattice_angstrom": [[10.88, 0.0, 0.0], [0.0, 10.88, 0.0], [0.0, 0.0, 29.609]], "sites_fractional": [["Si", 0.0278, 0.0231, 0.4575], ["Si", 0.2309, 0.2292, 0.4594], ["Si", 0.0183, 0.5131, 0.4574], ["Si", 0.227, 0.7198, 0.462], ["Si", 0.5185, 0.0247, 0.4558], ["Si", 0.7195, 0.2359, 0.459], ["Si", 0.524, 0.51, 0.4638], ["Si", 0.7314, 0.7169, 0.4598], ["Si", 0.1271, 0.3722, 0.4135], ["Si", 0.3737, 0.1272, 0.412], ["Si", 0.1308, 0.873, 0.4152], ["Si", 0.3751, 0.6173, 0.4184], ["Si", 0.6193, 0.3739, 0.412], ["Si", 0.8751, 0.1295, 0.4169], ["Si", 0.6274, 0.8709, 0.4168], ["Si", 0.8734, 0.6188, 0.4128], ["Si", 0.9977, 0.2506, 0.3679], ["Si", 0.2509, 0.9973, 0.3672], ["Si", 0.9998, 0.7508, 0.3685], ["Si", 0.2526, 0.4984, 0.3682], ["Si", 0.4966, 0.2507, 0.366], ["Si", 0.7513, 0.9995, 0.3696], ["Si", 0.4979, 0.7478, 0.37], ["Si", 0.7488, 0.4969, 0.3666], ["Si", 0.125, 0.125, 0.3215], ["Si", 0.375, 0.375, 0.3215], ["Si", 0.125, 0.625, 0.3215], ["Si", 0.375, 0.875, 0.3215], ["Si", 0.625, 0.125, 0.3215], ["Si", 0.875, 0.375, 0.3215], ["Si", 0.625, 0.625, 0.3215], ["Si", 0.875, 0.875, 0.3215], ["Si", 0.0, 0.0, 0.2756], ["Si", 0.25, 0.25, 0.2756], ["Si", 0.0, 0.5, 0.2756], ["Si", 0.25, 0.75, 0.2756], ["Si", 0.5, 0.0, 0.2756], ["Si", 0.75, 0.25, 0.2756], ["Si", 0.5, 0.5, 0.2756], ["Si", 0.75, 0.75, 0.2756], ["Si", 0.125, 0.375, 0.2297], ["Si", 0.375, 0.125, 0.2297], ["Si", 0.125, 0.875, 0.2297], ["Si", 0.375, 0.625, 0.2297], ["Si", 0.625, 0.375, 0.2297], ["Si", 0.875, 0.125, 0.2297], ["Si", 0.625, 0.875, 0.2297], ["Si", 0.875, 0.625, 0.2297], ["Si", 0.0, 0.25, 0.1837], ["Si", 0.25, 0.0, 0.1837], ["Si", 0.0, 0.75, 0.1837], ["Si", 0.25, 0.5, 0.1837], ["Si", 0.5, 0.25, 0.1837], ["Si", 0.75, 0.0, 0.1837], ["Si", 0.5, 0.75, 0.1837], ["Si", 0.75, 0.5, 0.1837], ["Si", 0.125, 0.125, 0.1378], ["Si", 0.375, 0.375, 0.1378], ["Si", 0.125, 0.625, 0.1378], ["Si", 0.375, 0.875, 0.1378], ["Si", 0.625, 0.125, 0.1378], ["Si", 0.875, 0.375, 0.1378], ["Si", 0.625, 0.625, 0.1378], ["Si", 0.875, 0.875, 0.1378], ["Si", 0.9978, 0.0015, 0.0913], ["Si", 0.2492, 0.252, 0.0919], ["Si", 0.9975, 0.5021, 0.0915], ["Si", 0.2505, 0.7513, 0.0928], ["Si", 0.5048, 0.9956, 0.0918], ["Si", 0.7504, 0.2501, 0.0909], ["Si", 0.4987, 0.5021, 0.0909], ["Si", 0.7475, 0.7509, 0.0887], ["Si", 0.1278, 0.3811, 0.046], ["Si", 0.379, 0.1251, 0.0494], ["Si", 0.1285, 0.8799, 0.0473], ["Si", 0.3689, 0.6243, 0.0454], ["Si", 0.6253, 0.3798, 0.0451], ["Si", 0.8729, 0.1214, 0.0432], ["Si", 0.6238, 0.8746, 0.0393], ["Si", 0.8715, 0.6239, 0.0427], ["Si", 0.9845, 0.2723, 0.0042], ["Si", 0.2748, 0.9885, 0.0029], ["Si", 0.0222, 0.7364, 0.0042], ["Si", 0.224, 0.5265, 0.9972], ["Si", 0.516, 0.234, 0.004], ["Si", 0.7236, 0.0287, 0.9941], ["Si", 0.4664, 0.7668, 0.9985], ["Si", 0.7705, 0.4731, 0.9959], ["Hf", 0.8748, 0.3801, 0.5533], ["O", 0.1448, 0.6386, 0.6379], ["Hf", 0.9979, 0.8891, 0.9045], ["O", 0.8878, 0.2099, 0.5715], ["O", 0.2068, 0.0244, 0.6549], ["O", 0.7418, 0.3084, 0.799], ["O", 0.1446, 0.0089, 0.7412], ["O", 0.1217, 0.4548, 0.8791], ["O", 0.2253, 0.0738, 0.8181], ["O", 0.2644, 0.2372, 0.8853], ["O", 0.6097, 0.2157, 0.736], ["O", 0.7984, 0.7515, 0.5071], ["Be", 0.0702, 0.096, 0.8257], ["O", 0.235, 0.6466, 0.8793], ["O", 0.183, 0.6904, 0.7823], ["Hf", 0.2677, 0.2588, 0.7933], ["Hf", 0.6025, 0.0375, 0.71], ["Be", 0.2397, 0.9839, 0.7787], ["O", 0.9583, 0.2516, 0.7407], ["Hf", 0.2541, 0.0449, 0.8918], ["O", 0.2728, 0.5061, 0.5751], ["O", 0.9331, 0.4373, 0.6149], ["O", 0.887, 0.7469, 0.7843], ["O", 0.0644, 0.0746, 0.8809], ["O", 0.326, 0.4421, 0.7873], ["Be", 0.7377, 0.9959, 0.8922], ["O", 0.2703, 0.829, 0.7042], ["Hf", 0.4846, 0.6434, 0.6836], ["O", 0.2436, 0.8769, 0.5966], ["O", 0.2455, 0.0677, 0.9576], ["O", 0.3686, 0.3448, 0.6302], ["O", 0.403, 0.6656, 0.7528], ["Hf", 0.6098, 0.1812, 0.8109], ["Hf", 0.4958, 0.0776, 0.5586], ["O", 0.4365, 0.2323, 0.8228], ["O", 0.8729, 0.6191, 0.672], ["Hf", 0.7473, 0.5205, 0.6382], ["O", 0.7528, 0.965, 0.5699], ["O", 0.7854, 0.9985, 0.7427], ["O", 0.8791, 0.528, 0.8394], ["Hf", 0.6816, 0.3881, 0.7314], ["O", 0.0442, 0.2393, 0.9553], ["O", 0.6175, 0.1334, 0.9876], ["O", 0.7318, 0.4913, 0.9422], ["Hf", 0.7617, 0.6155, 0.7959], ["O", 0.9646, 0.0306, 0.7982], ["O", 0.8421, 0.9251, 0.8689], ["Hf", 0.6645, 0.8552, 0.6233], ["O", 0.0427, 0.734, 0.5711], ["O", 0.8978, 0.3122, 0.8695], ["O", 0.711, 0.4503, 0.5746], ["Hf", 0.3514, 0.7705, 0.9044], ["O", 0.7623, 0.9995, 0.9425], ["Be", 0.157, 0.9225, 0.6993], ["O", 0.7386, 0.3195, 0.5053], ["O", 0.4582, 0.2881, 0.9575], ["Hf", 0.3006, 0.1909, 0.6607], ["O", 0.5952, 0.4885, 0.6805], ["Hf", 0.7461, 0.426, 0.8807], ["Hf", 0.9755, 0.3338, 0.675], ["Hf", 0.8176, 0.9027, 0.8022], ["O", 0.4794, 0.7093, 0.9473], ["O", 0.544, 0.8491, 0.6859], ["O", 0.2886, 0.2871, 0.5058], ["O", 0.1228, 0.6361, 0.9844], ["Hf", 0.9647, 0.0559, 0.7284], ["O", 0.786, 0.3604, 0.6762], ["Hf", 0.9058, 0.8459, 0.547], ["O", 0.0775, 0.4762, 0.7871], ["O", 0.5454, 0.0229, 0.7746], ["O", 0.1128, 0.6239, 0.4709], ["O", 0.3426, 0.8889, 0.7857], ["Hf", 0.2205, 0.4659, 0.6413], ["O", 0.8327, 0.4833, 0.7542], ["Hf", 0.4351, 0.3144, 0.8936], ["O", 0.4501, 0.9919, 0.5037], ["Hf", 0.4662, 0.5661, 0.8136], ["O", 0.0996, 0.4619, 0.6986], ["O", 0.3603, 0.8724, 0.9821], ["O", 0.3476, 0.1475, 0.5848], ["O", 0.0106, 0.9744, 0.5952], ["O", 0.5493, 0.2579, 0.56], ["O", 0.387, 0.7118, 0.6313], ["Be", 0.3031, 0.776, 0.7559], ["O", 0.625, 0.6176, 0.4744], ["Be", 0.2506, 0.5115, 0.8991], ["O", 0.5041, 0.444, 0.5147], ["O", 0.6468, 0.03, 0.8508], ["Be", 0.146, 0.9734, 0.6097], ["O", 0.508, 0.9309, 0.599], ["O", 0.9733, 0.4524, 0.5048], ["O", 0.2816, 0.2343, 0.7288], ["Hf", 0.0852, 0.6121, 0.8385], ["O", 0.1894, 0.8744, 0.9044], ["O", 0.4116, 0.9444, 0.8802], ["Hf", 0.2281, 0.7007, 0.576], ["O", 0.8381, 0.79, 0.6113], ["O", 0.1284, 0.1264, 0.4745], ["Be", 0.6266, 0.3695, 0.5381], ["Hf", 0.378, 0.3456, 0.5588], ["O", 0.5997, 0.5349, 0.7653], ["O", 0.6577, 0.7939, 0.8039], ["Hf", 0.0702, 0.2813, 0.8926], ["Hf", 0.2174, 0.5409, 0.7452], ["O", 0.1417, 0.2898, 0.6433], ["O", 0.9443, 0.1448, 0.6669], ["O", 0.6327, 0.6736, 0.6351], ["O", 0.8773, 0.3699, 0.9899], ["O", 0.0006, 0.7456, 0.8677], ["Hf", 0.5041, 0.8945, 0.8216], ["O", 0.0847, 0.2477, 0.8187], ["O", 0.6153, 0.2913, 0.875], ["O", 0.275, 0.4792, 0.9492], ["O", 0.9726, 0.9562, 0.5015], ["O", 0.4479, 0.7259, 0.8469], ["Hf", 0.9871, 0.7354, 0.6461], ["Hf", 0.8652, 0.0731, 0.6105], ["O", 0.3961, 0.4764, 0.8717], ["O", 0.2756, 0.7442, 0.5132], ["O", 0.6222, 0.1261, 0.4753], ["O", 0.6403, 0.5481, 0.847], ["O", 0.4437, 0.0706, 0.6751], ["Hf", 0.367, 0.8961, 0.6497], ["Hf", 0.9327, 0.3597, 0.7978], ["O", 0.7183, 0.0151, 0.6555], ["O", 0.3341, 0.5264, 0.6894], ["O", 0.016, 0.8832, 0.6875], ["O", 0.9642, 0.8165, 0.9627]]}, "definitions": "The barrier for holes is the channel's valence edge less the insulator's, and that for electrons is the insulator's conduction edge less the channel's. By our own rule, the glass's valence edge passes over one filled level for every 20 anions, which in oxides usually puts it 0.2 to 0.7 eV under the highest, and with nitrogen can put it further. Its conduction edge passes over up to as many empty levels that are spread over fewer than ten atoms.", "run_times": ["r²SCAN and HSE06 on the channel's crystal in our DFT code (8 atoms): 26 s on 16 vCPUs (Intel Xeon).", "melt, quench and vibrations of the glass with PET-MAD, 6 runs (98 atoms): 2,570 to 3,251 s each on 4 vCPUs (AMD EPYC).", "r²SCAN relaxation of the glass in our DFT code, 6 runs (98 atoms): 114 to 414 s each on 16 vCPUs (AMD EPYC, Intel Xeon).", "levels of the glass in our DFT code, once with HSE06 and twice with dielectric-dependent PBE0, 6 runs (98 atoms): 385 to 1,327 s each on 16 vCPUs (AMD EPYC, Intel Xeon).", "melt and quench of the insulator on the channel with PET-MAD, 10 runs (216 atoms): 940 to 1,894 s each on 16 vCPUs (AMD EPYC).", "r²SCAN relaxation of the stack in our DFT code, 10 runs (216 atoms): 102 to 387 s each on 16 vCPUs (AMD EPYC, Intel Xeon)."]}